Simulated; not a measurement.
{"formula": "BaZn", "space_group": "Pm-3m", "property": "thermal expansion", "method": {"name": "the quasi-harmonic approximation to first order (Grüneisen's relation), by finite displacements in r²SCAN", "program": "The DFT code for the forces and stresses, with our own scripts for the phonons and their sums", "known_error": "In our test of r²SCAN on 24 metals, mostly elements, the mean coefficient near 300 K was typically 10% from the measured one, and nine in ten were within 27%."}, "notes": ["The phonons are frozen waves at 5 special wavevectors, in supercells of up to 8 atoms, with the crystal pulled and pushed by up to 0.8%.", "The modes and the stiffness are kept as at 0 K, so above 300 K a real crystal's coefficient usually rises further than these do.", "The full quasi-harmonic approximation, which lets the crystal soften as it swells, is no surer than the first order. Here the full approximation takes each frequency as a straight line in the strain. In our test on seven cubic crystals, a fifth to a third of its rise over the first-order value came from that simplification.", "In our test, a finer set of wavevectors typically moved the Grüneisen parameter of a group of modes by under 0.1, but by up to 0.4, and its mean frequency by up to 6%.", "The listed modes are at the volume of 0 K, and their Grüneisen parameters are for pressure from all sides. A single mode's is less sure than a group's, above all at a low frequency.", "Left out are defects, melting and other changes of phase, and any anharmonicity beyond the modes' shift with strain.", "A mean coefficient is over the directions, and at one temperature unless a range is named. The bulk moduli are Reuss's bound. Those at 0 and 300 K are the static lattice's at those temperatures' volumes, so they have only the softening that comes from swelling. The modes are grouped by frequency, and their Grüneisen parameters are weighted by heat capacity. Those, the thermal pressures and any compliances are at the volume of 0 K with zero-point motion, and the mean coefficient is the thermal pressure over three times the modulus there.", "Wavevectors q are in the reciprocal axes of the conventional cell.", "The remaining notes are on the crystal's structure and ground state.", "A real form can lie above another if it is made at high pressure or temperature. DFT can also misrank two forms, as r²SCAN puts rutile above anatase, and hcp Co above bcc."], "caution": "The crystal's structure or ground state is in some doubt; see the notes after the results.", "structure": {"cell": {"a": 4.08}, "sites": [["Ba", "1a", 0, 0, 0], ["Zn", "1b", 0.5, 0.5, 0.5]], "relaxed_in": "r²SCAN", "starting_structure": "a calculated one from the Materials Project"}, "values": {"mean_linear_expansion_at_300_K_1e-6_per_K": 22, "mean_linear_expansion_by_temperature_1e-6_per_K": {"100 K": 19.5, "200 K": 21, "300 K": 22, "400 K": 22, "500 K": 22, "700 K": 22, "1000 K": null, "1300 K": null}, "mean_linear_expansion_from_300_to_1000_K_1e-6_per_K": null, "fully_quasi_harmonic_expansion_at_300_K_1e-6_per_K": 24, "electrons_part_of_expansion_1e-6_per_K": 0.2, "mean_gruneisen_parameter_at_300_K": 1.18, "mean_frequency_by_third_of_the_modes_cm-1": {"lowest": 45, "middle": 72, "highest": 87}, "gruneisen_parameter_by_third_of_the_modes": {"lowest": 0.6, "middle": 1.2, "highest": 1.8}, "part_of_mean_expansion_by_third_of_the_modes_1e-6_per_K": {"lowest": 3.3, "middle": 7.4, "highest": 10.5}, "thermal_pressure_at_300_K_MPa_per_K": 1.4, "zero_point_swelling_percent_of_volume": 0.35, "volume_at_300_K_Å3_per_atom": 34.63, "density_at_300_K_g_per_cm3": 4.86, "static_bulk_modulus_GPa": 23, "bulk_modulus_at_0_K_GPa": 22, "bulk_modulus_at_300_K_GPa": 21, "heat_capacity_at_constant_pressure_at_300_K_J_per_K_mol_atoms": 25.8, "specific_heat_at_300_K_J_per_g_K": 0.255, "electrons_part_of_heat_capacity_J_per_K_mol_atoms": 0.5, "calculated_wavevectors": [{"at": "q = (1/4, 0, 0)", "percent_of_zone": 12.5, "modes_as_cm-1_and_gruneisen_parameter": [[36, 1.4], [36, 1.4], [52, 1.0], [89, 1.7], [92, 1.8], [92, 1.8]]}, {"at": "q = (1/4, 1/4, 0)", "percent_of_zone": 25.0, "modes_as_cm-1_and_gruneisen_parameter": [[38, -0.5], [45, 1.7], [71, 1.5], [80, 1.3], [89, 2.0], [89, 1.7]]}, {"at": "q = (1/2, 1/4, 0)", "percent_of_zone": 25.0, "modes_as_cm-1_and_gruneisen_parameter": [[42, -0.8], [51, 1.8], [63, 0.4], [82, 1.8], [86, 1.6], [88, 1.9]]}, {"at": "q = (1/2, 1/4, 1/4)", "percent_of_zone": 25.0, "modes_as_cm-1_and_gruneisen_parameter": [[45, 0.1], [62, 0.4], [70, 0.9], [74, 2.0], [79, 1.7], [86, 1.9]]}, {"at": "q = (1/2, 1/2, 1/4)", "percent_of_zone": 12.5, "modes_as_cm-1_and_gruneisen_parameter": [[46, 0.1], [46, 0.1], [63, 0.9], [76, 1.8], [81, 1.3], [81, 1.3]]}]}, "ground_state": {"method": "r²SCAN", "program": "dft", "energy_above_hull_meV_per_atom": 31, "magnetic_order": "none"}, "notes_on_the_results": {"notes": ["The wavevectors were chosen by the learned potentials PET-OMAD and PET-MAD, which give 22.8 and 50.6 × 10⁻⁶/K for the mean coefficient at 300 K, on structures that the potentials relaxed and DFT didn't. In our tests such a set typically missed a denser one's mean coefficient by 1%, and one time in ten by 4%.", "By 1000 K its mean length has changed by over 1.7%, beyond which this first-order theory isn't trusted. At face value, and if the crystal stays solid, its mean coefficients in 10⁻⁶/K are 22.3 at 1000 K, 22.5 at 1300 K and an average of 22.0 from 300 to 1000 K, none of which is counted as a result.", "Modes with a negative Grüneisen parameter cancel 4% of what the rest adds to the mean coefficient.", "In DFT the crystal has no imaginary mode at the wavevectors that were calculated for these numbers, near the volume that zero-point motion gives it. The electrons are smeared by 0.25 eV, which can hide an instability that comes from states near the Fermi level. The crystal is stable throughout the zone in the learned potentials PET-OMAD, PET-MAD and PET-OMat, on structures that the potentials relaxed and DFT didn't.", "A separate calculation of its harmonic spectrum, by frozen waves, found no imaginary mode at its own wavevectors.", "The remaining notes are on the crystal's structure and ground state.", "Another structure of this formula, one built by analogy with a form of SrZn, in space group Pnma, lies 19 meV per atom below the crystal."]}, "run_times": {"this_property": ["The learned potential PET-OMAD, relaxation, and quasi-harmonic phonons in supercells (2-atom unit cell): 20 s on 4 vCPUs (Intel Xeon).", "The learned potential PET-MAD, relaxation, and quasi-harmonic phonons in supercells (2-atom unit cell): 27 s on 4 vCPUs (Intel Xeon).", "The learned potential PET-OMat, relaxation, and quasi-harmonic phonons in supercells (2-atom unit cell): 21 s on 4 vCPUs (Intel Xeon).", "r²SCAN single point, 16 runs: from 8 s (2 atoms, 3,456 k-points) to 78 s (8 atoms, 112 k-points) on 4 vCPUs, summing to 8.7 min.", "Together these used 39 vCPU-minutes."]}}